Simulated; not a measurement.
{"formula": "C7H24NNaO5S2", "space_group": "P-1", "property": "orbital make-up of the electronic states", "method": {"name": "r²SCAN+rVV10, with Löwdin's projections of the states", "program": "our DFT code", "known_error": "In our tests on 61 crystals, our DFT code and VASP agreed within 0.05 eV on a centre and 1 point on a share nine times in ten, but another choice of orbitals often changes a share by 10 to 60% of itself, and typically moves a centre by 0.1 eV, or by 0.3 for an early metal's d and 0.7 for a metal's p."}, "notes": ["Our DFT code projects the states on free atoms' orbitals, made orthogonal by Löwdin's method, and our own script averages over energy, so counts and shares are approximate.", "A shell's centre is the mean energy of the middle 80% of its filled states, over all its element's atoms, and its marks are the means around their 10% and 90% points. Its count includes its share of the bonds, so a formally empty shell has one too.", "Energies are from the valence-band top, and states are counted down to −12 eV. A shell may have gaps between its marks, so its centre is a mean and needn't be a level. Weight in a distant band can pull a mark far out, and the centre too.", "The shares of the highest filled and the lowest empty state are means over any states that are degenerate with them. Those within 0.3 eV can differ, since a flatter band nearby can outweigh that state.", "The rest of the states lies in shells that aren't named, such as most elements' outer s, or in no orbital, as between the atoms. Most metals' empty p shells aren't projected on, so their neighbours' counts and shares take in part of that weight.", "The remaining notes are on the crystal's structure and ground state.", "In a crystal of molecules, the gap in r²SCAN+rVV10 was typically 35 to 45% narrower than by G₀W₀ in our tests."], "caution": "Some of these results are doubtful; see the notes after them.", "values": {"filled_shells": {"C 2p": {"electrons_per_atom": 2.9, "centre_eV": -5.32, "lower_mark_eV": -8.4, "upper_mark_eV": -3.5}, "O 2p": {"electrons_per_atom": 5.0, "centre_eV": -4.83, "lower_mark_eV": -8.5, "upper_mark_eV": -2.4}, "N 2p": {"electrons_per_atom": 3.3, "centre_eV": -5.94, "lower_mark_eV": -11.1, "upper_mark_eV": -1.1}, "H 1s": {"electrons_per_atom": 0.5, "centre_eV": -6.07, "lower_mark_eV": -9.2, "upper_mark_eV": -3.6}, "S 3p": {"electrons_per_atom": 4.4, "centre_eV": -1.71, "lower_mark_eV": -5.6, "upper_mark_eV": 0.0}}, "shares_within_0.3_eV_of_the_valence_band_top_percent": {"S 3p": 89, "O 2p": 3, "C 2p": 3, "H 1s": 2, "the rest": 2}, "shares_within_0.3_eV_of_the_conduction_band_bottom_percent": {"C 2p": 46, "S 3p": 17, "N 2p": 16, "H 1s": 8, "O 2p": 2, "the rest": 11}, "shares_of_the_highest_filled_state_percent": {"S 3p": 90, "O 2p": 3, "C 2p": 3, "H 1s": 2, "the rest": 2}, "shares_of_the_lowest_empty_state_percent": {"C 2p": 45, "S 3p": 15, "N 2p": 15, "H 1s": 10, "O 2p": 2, "the rest": 13}}, "structure": {"cell": {"a": 5.836, "b": 7.58, "c": 17.011, "alpha": 93.38, "beta": 95.96, "gamma": 105.69}, "sites": [["Na", "2i", 0.0043, 0.1661, 0.0712], ["C", "2i", 0.0476, 0.264, 0.5342], ["C", "2i", 0.1847, 0.2934, 0.7209], ["C", "2i", 0.2634, 0.4455, 0.3289], ["C", "2i", 0.2937, 0.3, 0.582], ["C", "2i", 0.3959, 0.136, 0.5758], ["C", "2i", 0.407, 0.7061, 0.6362], ["C", "2i", 0.4846, 0.5628, 0.6829], ["O", "2i", 0.2188, 0.473, 0.1171], ["O", "2i", 0.2226, 0.1461, 0.9644], ["O", "2i", 0.2439, 0.8418, 0.8224], ["O", "2i", 0.2678, 0.02, 0.1414], ["O", "2i", 0.2833, 0.7674, 0.0217], ["N", "2i", 0.3085, 0.3791, 0.6652], ["H", "2i", -0.0204, 0.3842, 0.5399], ["H", "2i", 0.0815, 0.8535, 0.4472], ["H", "2i", 0.0648, 0.2348, 0.4717], ["H", "2i", 0.132, 0.5326, 0.1513], ["H", "2i", 0.1384, 0.3117, 0.3078], ["H", "2i", 0.1767, 0.903, 0.7805], ["H", "2i", 0.1969, 0.2108, 0.9179], ["H", "2i", 0.1964, 0.9721, 0.1884], ["H", "2i", 0.2119, 0.5507, 0.2958], ["H", "2i", 0.2148, 0.7124, 0.8036], ["H", "2i", 0.2438, 0.473, 0.3913], ["H", "2i", 0.251, 0.6493, 0.0446], ["H", "2i", 0.2289, 0.7131, 0.6475], ["H", "2i", 0.2754, 0.0144, 0.5948], ["H", "2i", 0.2708, 0.8539, 0.0656], ["H", "2i", 0.3857, 0.5068, 0.142], ["H", "2i", 0.3981, 0.1725, 0.9743], ["H", "2i", 0.4177, 0.1078, 0.5137], ["H", "2i", 0.4409, 0.0699, 0.1581], ["H", "2i", 0.4131, 0.4107, 0.5553], ["H", "2i", 0.4035, 0.6789, 0.5721], ["H", "2i", 0.4294, 0.8361, 0.3886], ["H", "2i", 0.4664, 0.159, 0.3459], ["H", "2i", 0.4846, 0.6003, 0.7456], ["S", "2i", 0.0085, 0.9234, 0.2985], ["S", "2i", 0.2138, 0.4045, 0.8157]], "relaxed_in": "r²SCAN+rVV10", "starting_structure": "a measured one from the Crystallography Open Database"}, "ground_state": {"method": "r²SCAN+rVV10", "program": "our DFT code", "energy_above_hull_meV_per_atom": 58, "magnetic_order": "none"}, "notes_on_the_results": {"notes": ["What a shell has below the lowest energy that is counted, as in the 2s bands of N, O and F, is left out, so its count can be short. That limit may run through a band here, so the marks and centres of N 2p may depend on it.", "The remaining notes are on the crystal's structure and ground state.", "Its volume ends 6% smaller than in the measured structure from which it began. The calculation leaves out thermal and zero-point expansion."]}, "run_times": {"this_property": ["Our DFT code, r²SCAN+rVV10 single point with density of states (80 atoms, 60 k-points, 320-point k-mesh for the density of states): 4.9 min on 16 vCPUs (Intel Xeon)."]}}